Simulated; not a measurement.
{"formula": "NaAuBr4", "space_group": "P2_1/c", "property": "one free layer's structure and bands, and the energy to peel it off the crystal", "method": {"name": "r²SCAN+rVV10, with HSE06 for the gap that is marked so", "program": "dft", "known_error": "In our tests its exfoliation energies lay within the wide scatter of measurements for three crystals and 35% under the one measurement for a fourth, the gaps of 11 monolayers were on average a fifth narrower than tunnelling spectra give on a substrate (which itself narrows them), and the ionisation energies of three dichalcogenides were within 0.15 eV of the usual values on a substrate, so that with the narrow gaps their affinities came out 0.4 to 0.6 eV too large, while wide-gap BN's ionisation energy was 1.5 eV too small. Those tests were all without HSE06."}, "notes": ["Here k is in the reciprocal vectors of the layer's cell.", "The layer's other figures leave out spin–orbit coupling.", "The shortest contact between the crystal's layers is Br–Br.", "The layer was relaxed with about 14 Å of vacuum between its images, keeping its symmetry, and wasn't tested for distortions or unstable vibrations. Its cell is converged to about 0.3% by its stress, with any steps made between relaxations in fixed cells.", "The space group and the ground state are the bulk crystal's, as are the sizes of the errors in the later notes, though their warnings about the method hold for the layer too.", "The remaining notes are on the crystal's structure and ground state.", "In our tests on compounds of Rh, Ir, Pd, Pt or Au with oxygen or a halogen, the gap in r²SCAN+rVV10 was typically 30 to 50% narrower than HSE06's, which may itself be too wide."], "caution": "Some of these results are doubtful; see the notes after them.", "values": {"exfoliation_energy_meV_per_Å2": 14.5, "exfoliation_energy_meV_per_atom": 71, "layer_band_gap_eV": 1.57, "layer_gap_is_direct": null, "layer_least_direct_gap_eV": 1.65, "layer_least_direct_gap_at": "k = (0, 0.5)", "layer_band_gap_hse06_eV": 2.39, "layer_band_gap_with_spin_orbit_eV": 1.51, "layer_ionisation_energy_eV": 7.23, "layer_electron_affinity_eV": 5.66, "layer_magnetic_order": "none", "layer_thickness_between_outermost_nuclei_Å": 3.39, "layer_strain_when_freed_percent": {"least": -1.4, "greatest": 0.5}, "layer_spacing_in_the_crystal_Å": 5.9, "shortest_contact_between_layers_Å": 3.57}, "structure": {"free_layer": {"layer_group_in_its_standard_setting": "p-1", "cell": {"a": 4.204, "b": 6.875, "gamma": 91.1}, "columns": ["element", "x", "y", "height_Å"], "atoms": [["Na", 0.0, 0.0, 0.0], ["Au", 0.5, 0.5, 0.0], ["Br", 0.1845, 0.3248, -1.694], ["Br", 0.4995, 0.787, -1.461], ["Br", 0.5005, 0.213, 1.461], ["Br", 0.8155, 0.6752, 1.694]], "relaxed_in": "r²SCAN+rVV10"}, "bulk_crystal": {"cell": {"a": 6.91, "b": 4.222, "c": 13.352, "beta": 117.81}, "sites": [["Na", "2a", 0, 0, 0], ["Au", "2d", 0.5, 0, 0.5], ["Br", "4e", 0.2001, 0.1846, 0.8552], ["Br", "4e", 0.3201, 0.4967, 0.1209]], "relaxed_in": "r²SCAN+rVV10", "starting_structure": "a calculated one from the Open Quantum Materials Database"}}, "ground_state": {"method": "r²SCAN+rVV10", "program": "dft", "energy_above_hull_meV_per_atom": 0, "magnetic_order": "none"}, "notes_on_the_results": {"notes": ["The layer's gap comes out indirect, with its valence top at Γ and its conduction bottom at k = (0, 0.5), but by under 0.1 eV, too little for the method to settle.", "In HSE06, by the DFT code, at the same positions and without spin–orbit coupling, the layer's gap is 2.39 eV, direct or nearly so. The crystal's gap in HSE06 is 2.02 eV.", "In the DFT code's r²SCAN+rVV10, the layer's gap is 1.51 eV with spin–orbit coupling and 1.57 eV without.", "The remaining notes are on the crystal's structure and ground state.", "Learned potentials relaxed some other structures of this formula and put them higher, and DFT didn't calculate them, so one may still be lower."]}, "run_times": {"this_property": ["r²SCAN+rVV10 single point, 13 runs: from 10 s (6 atoms, 15 k-points, cell with vacuum) to 45 s (12 atoms, 72 k-points) on 4 vCPUs (Intel Xeon), summing to 6.0 min.", "r²SCAN+rVV10 single point (12 atoms, 72 k-points): 7 s on 16 vCPUs (AMD EPYC).", "r²SCAN+rVV10 relaxation in a fixed cell, 5 runs (6 atoms, 24 k-points, cell with vacuum, 4 steps): 6 to 7 s each on 16 vCPUs (AMD EPYC), summing to 33 s.", "r²SCAN+rVV10 single point with band energies, 4 runs (6 atoms, cell with vacuum): from 6 s (24 k-points, bands at 79 k-points) to 8 s (24 k-points, bands at 69 k-points) on 16 vCPUs (AMD EPYC), summing to 28 s.", "r²SCAN+rVV10 single point with band energies, 2 runs (6 atoms, bands at 34 k-points, cell with vacuum): 23 s (18 k-points) and 28 s (24 k-points) on 4 vCPUs (Intel Xeon).", "HSE06 single point with band energies, 2 runs: 14 s (6 atoms, 18 k-points, bands at 3 k-points, cell with vacuum) and 23 s (12 atoms, 48 k-points, bands at 2 k-points) on 32 vCPUs (Intel Xeon).", "r²SCAN+rVV10+SOC single point with band energies (6 atoms, 15 k-points, bands at 13 k-points, cell with vacuum): 12 s on 16 vCPUs (Intel Xeon).", "Together these used 69 vCPU-minutes."]}}